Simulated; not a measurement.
{"formula": "KLaPuCl6", "space_group": "P-31c", "property": "magnetic ordering temperature, exchange couplings and magnons", "method": {"name": "r²SCAN+U (U = 1 eV on Pu) fit to collinear orders' energies, with a classical Monte Carlo", "program": "The DFT code and UppASD 6.0.2", "known_error": "Our tests had too few crystals with such spins to give its error."}, "notes": ["These values belong to the calculated collinear order, which may well not be the real one, and another order would have others.", "The couplings are from the energies of collinear orders, with the relaxed crystal held. 9 runs were made, in cells of up to 36 atoms. The k-meshes have 16 to 48 points.", "The Curie–Weiss temperature is much rougher than an ordering temperature, and can have the wrong sign where couplings compete.", "With the same couplings, quantum spins S would have mean-field and Curie–Weiss temperatures (S + 1)/S times as large as these classical ones.", "With a U the couplings and magnons may still be too strong. Classical spins order too low, which can hide that in the temperature.", "The remaining notes are on the crystal's structure and ground state.", "The ground state's two gaps alone don't show whether spin–orbit coupling has inverted the bands.", "With spin–orbit coupling a gap in r²SCAN+U is usually too narrow, unless the bands are inverted, so it needn't be nearer the real one than the gap without.", "r²SCAN+U can choose the wrong magnetic order, or give one to a crystal that really has none."], "caution": "Some of these results are doubtful; see the notes after them.", "structure": {"cell": {"a": 7.444, "c": 12.929}, "sites": [["K", "2b", 0, 0, 0], ["La", "2c", "1/3", "2/3", 0.25], ["Pu", "2d", "2/3", "1/3", 0.25], ["Cl", "12i", 0.0054, 0.3618, 0.1318]], "relaxed_in": "r²SCAN+U (U = 1 eV on Pu)", "starting_structure": "a calculated one from the Alexandria database"}, "values": {"curie_temperature_K": null}, "ground_state": {"method": "r²SCAN+U", "program": "dft", "energy_above_hull_meV_per_atom": 51, "magnetic_order": "ferromagnetic", "kind_of_order_is_decided_in_this_method": false}, "notes_on_the_results": {"notes": ["Because of the f moments of Pu, none of the figures below is given as a value.", "They are fitted to E = −Σ J e·e over pairs of unit vectors, so a positive J favours parallel spins. There are 2 couplings, out to 7.8 Å, which take in those of longer bonds. The fit misses the energies by 0.00 meV per spin, where those energies span 0.94 meV per spin. The spins are Pu 6.0 μB, by the orders' net moments. Spin–orbit coupling is left out, and the functional describes the f moments of Pu badly, so what follows may be far from the truth.", "The chief couplings in meV, each with the first atom's number of such neighbours: Pu–Pu +0.21 (6 at 7.44 Å), +0.02 (6 at 7.76 Å).", "All of one atom's couplings add up to: Pu +1.42 meV.", "In the model this order is stable against every small turn, so no spiral, canting or other order lies lower.", "In a classical Monte Carlo (UppASD) it orders at 3.8 K, against 5.5 K in mean field. The Curie–Weiss temperature is +5.5 K for these classical spins.", "Magnons, by UppASD's linear spin-wave theory without anisotropy: their band is 0.69 meV wide, and the stiffness D of ħω = Dq² is 3.3 meV Å², the geometric mean of three principal values that run from 0.92 to 6.1. That is an exchange stiffness A of 0.02 pJ/m.", "The remaining notes are on the crystal's structure and ground state.", "The lowest calculated mixture of competing phases rests on the fitted energy of Pu, with which that metal's compounds can be off by 1 eV for each of its atoms. Alloys and other metal-rich compounds of Pu are left out in r²SCAN+U, and one of them might lower the mixture.", "The ground state's moments on plutonium are the spins alone, without the orbital moments that spin–orbit coupling brings. The real moments on plutonium, and their order, may be quite different, or they may vanish.", "The magnetic order is undecided, since the lowest states are too close to rank with confidence. The spins lie 7.4 Å or more apart and hardly couple, so they would be paramagnetic at all but the lowest temperatures."]}, "run_times": {"this_property": ["r²SCAN+U single point, 9 runs (spin-polarised): from 33 s (18 atoms, 48 k-points) to 3.4 min (36 atoms, 16 k-points) on 16 vCPUs (Intel Xeon), summing to 15 min.", "UppASD, classical Heisenberg Monte Carlo temperature scan with the model's ground state and spin waves (2 spins and 12 couplings per cell, supercells of some thousands of spins): 29 s on 16 vCPUs (AMD EPYC).", "Together these used 4.2 vCPU-hours."]}}